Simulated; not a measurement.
{"formula": "Ag2MgGeSe4", "space_group": "I-4", "property": "electric field gradients and quadrupole couplings", "method": {"name": "r²SCAN+rVV10", "program": "dft", "known_error": "In our tests on 74 crystals, 83 quadrupole couplings of various elements lay typically 10% from the measured ones, and within 25% four times in five, though small ones can be far off."}, "notes": ["The gradients are for atoms at rest. Vzz is the tensor's principal value of largest size. A coupling is the size of eQVzz/h, for the isotope's tabulated quadrupole moment Q (Stone, IAEA, INDC(NDS)-0833, 2021). A site's number counts its element's sites in the structure's order.", "The remaining notes are on the crystal's structure and ground state.", "r²SCAN+rVV10 puts Cu's and Ag's filled d levels too high, so such a compound's gap is typically 0.6 to 1.1 eV too narrow, and can close."], "values": {"sites": {"Ag1": {"Vzz_1e21_V_per_m2": -0.2, "asymmetry": 0.0}, "Ag2": {"Vzz_1e21_V_per_m2": 7.24, "asymmetry": 0.0}, "Mg": {"Vzz_1e21_V_per_m2": -0.195, "asymmetry": 0.0, "Vzz_axis": "along c", "isotope": "25Mg", "quadrupole_coupling_size_MHz": 0.936, "highest_NQR_line_MHz": 0.281}, "Ge": {"Vzz_1e21_V_per_m2": -0.079, "asymmetry": 0.0, "isotope": "73Ge", "quadrupole_coupling_size_MHz": 0.377, "highest_NQR_line_MHz": 0.063}, "Se": {"Vzz_1e21_V_per_m2": 31.0, "asymmetry": 0.07}}}, "structure": {"cell": {"a": 6.003, "c": 11.291}, "sites": [["Ag", "2a", 0, 0, 0], ["Ag", "2c", 0, 0.5, 0.25], ["Mg", "2b", 0, 0, 0.5], ["Ge", "2d", 0, 0.5, 0.75], ["Se", "8g", 0.2251, 0.2666, 0.63]], "relaxed_in": "r²SCAN+rVV10", "starting_structure": "a calculated one from the Alexandria database"}, "ground_state": {"method": "r²SCAN+rVV10", "program": "dft", "energy_above_hull_meV_per_atom": 29, "magnetic_order": "none"}, "run_times": {"this_property": ["r²SCAN+rVV10 single point with electric field gradients (8 atoms, 200 k-points): 29 s on 4 vCPUs (AMD EPYC)."]}}